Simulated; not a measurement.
{"formula": "MnCu3", "space_group": "Pm-3m", "property": "dilute substitutional solute", "of": {"solute": "Y"}, "method": {"name": "r²SCAN supercell, relaxed in a fixed cell and corrected for its strain", "program": "dft", "known_error": "In pure non-magnetic metals, plain r²SCAN missed 22 measured heats of solution by 0.13 eV on average and up to 0.5, 32 changes of volume by 0.6 Å³ and up to 3.8, with transition metals' the worst, and 18 bindings with a vacancy by 0.07 eV and up to 0.2, and all three heats at saturation were 0.3 to 0.7 eV too high; no compound was checked; no magnet was checked in this functional."}, "notes": ["One atom of Y took the place of one of Mn or Cu in an antiferromagnetic supercell of 64 atoms that repeats every 10.3 Å, and the atoms were relaxed in the fixed cell. Each of three unlike sites was calculated.", "No site between the atoms was calculated. Each relaxation kept its starting symmetry, so a lower form with less would have been missed. Zero-point motion and the entropy of vibrations are left out.", "The remaining notes are on the crystal's structure and ground state.", "r²SCAN can give a metal moments that are too large, or that the real one lacks, and can choose the wrong order."], "caution": "The crystal's structure or ground state is in some doubt; see the notes after the results.", "values": {"replaces": "Mn", "heat_of_solution_from_its_element_eV": 0.74, "chemical_potential_of_the_replaced_atom_for_that_heat_from_its_element_eV": -0.18, "heat_of_solution_at_saturation_eV": 1.89, "change_of_volume_Å3_per_solute_atom": 14.7}, "structure": {"cell": {"a": 3.673}, "sites": [["Mn", "1a", 0, 0, 0], ["Cu", "3c", 0, 0.5, 0.5]], "relaxed_in": "r²SCAN", "starting_structure": "an ordered model of a disordered alloy, made by putting other elements into a structure from the Materials Project or the Crystallography Open Database and relaxing it with the learned potential PET-OMat"}, "ground_state": {"method": "r²SCAN", "program": "dft", "energy_above_hull_meV_per_atom": 51, "magnetic_order": "antiferromagnetic"}, "notes_on_the_results": {"notes": ["Its heat of solution on Mn is 0.74 eV, counted from hcp Y (space group P6_3/mmc, ferromagnetic in r²SCAN, unlike the real metal; the moments lower it by about 40 meV per atom). That is for the growth of the host that favours the solute most, with a chemical potential, counted from the element at 0 K, of −0.18 eV for Mn, in equilibrium with solid MnCu₄ (structure by analogy). It would be 0.93 eV on Cu and 0.93 eV on Cu, in the growth that favours each. At saturation the heat on Mn is 1.89 eV, with chemical potentials, counted from the elements at 0 K, of −1.16 eV for Y and −0.18 eV for Mn, in equilibrium with solid Mn₂Cu from our own calculations and solid YCu₅ from the Materials Project. That heat depends on how stable solid Mn₂Cu really is, for which only a predicted structure was used. The higher that is, the less dissolves. The host lies 51 meV per atom above its competing phases, which set the chemical potentials. Its own atoms' are on average that much higher, and one element's may be several times that, which would shift the heats.", "Relaxing moves the nearest atoms: 12 Cu by 0.11 Å outwards on average. By the cell's stress and the host's bulk modulus, each atom of Y would swell the crystal by 14.7 Å³, or 118% of a mean atom's volume. For the fixed cell's strain, 0.07 eV has been taken off its energy there. For so large a misfit, larger cells changed the heats by up to 0.2 eV in our tests. The Y itself has next to no moment. The cell has a net moment of 4.70 μB.", "The remaining notes are on the crystal's structure and ground state.", "Another structure of this formula, one from the Materials Project in space group P6_3/mmc, lies 16 meV per atom below the crystal.", "In its magnetic order, a distortion strains the crystal by up to 1.4%, which is averaged out in the structure that is given."]}, "run_times": {"this_property": ["Choice of a supercell: 2 s on 16 vCPUs (AMD EPYC).", "r²SCAN single point, 6 runs (spin-polarised): from 12 s (8 atoms, 1,600 k-points) to 7.7 min (64 atoms, 200 k-points) on 16 vCPUs (AMD EPYC), summing to 15 min.", "r²SCAN relaxation in a fixed cell, 6 runs (64 atoms, 3×3×3 k-mesh, spin-polarised): from 65 s (4 steps) to 2.9 min (5 steps) on 16 vCPUs (AMD EPYC), summing to 10 min.", "Together these used 6.8 vCPU-hours.", "Its runs, timed or not, include those on the perfect crystal, but not any shared ones behind its elements' energies and its competing phases."]}}